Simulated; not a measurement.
{"formula": "BaAg2Nb2O7", "space_group": "Imm2", "property": "spin–orbit splittings at the band edges", "method": {"name": "r²SCAN with spin–orbit coupling", "program": "dft", "known_error": "In our tests on 11 semiconductors with no atom heavier than tellurium, r²SCAN's split-off energies were typically 5% under the measured ones (in Carrier and Wei, arXiv:cond-mat/0403409), while its gaps are usually too narrow, and its spin splittings have had only one test against measurement (Sakano et al., arXiv:1205.3005)."}, "notes": ["The bands, and so the gap, were made self-consistent with spin–orbit coupling, with no atom moved.", "The remaining notes are on the crystal's structure and ground state.", "r²SCAN puts Cu's and Ag's filled d levels too high, so such a compound's gap is typically 0.8 to 1.5 eV too narrow, and can close."], "values": {"r²SCAN_gap_without_the_coupling_eV": 1.8, "r²SCAN_gap_with_the_coupling_eV": 1.75, "valence_top_at": "Γ", "conduction_bottom_at": "Γ", "valence_spin_splitting_meV": 0, "valence_spin_splitting_coefficient_α_eV_Å": "under 0.05", "conduction_spin_splitting_meV": 0, "conduction_spin_splitting_coefficient_α_eV_Å": "under 0.05"}, "structure": {"cell": {"a": 3.979, "b": 21.603, "c": 4.034}, "sites": [["Ag", "4d", 0, 0.2298, 0], ["Ba", "2a", 0, 0, 0.3358], ["Nb", "4d", 0, 0.401, 0.3511], ["O", "2b", 0, 0.5, 0.321], ["O", "4d", 0, 0.0915, 0.8177], ["O", "4d", 0, 0.3138, 0.3217], ["O", "4d", 0, 0.4089, 0.8171]], "relaxed_in": "r²SCAN", "starting_structure": "a calculated one from the Alexandria database"}, "ground_state": {"method": "r²SCAN", "program": "dft", "energy_above_hull_meV_per_atom": 65, "magnetic_order": "none"}, "notes_on_the_results": {"notes": ["Without the coupling, neither edge is a threefold level that lies clear of the other bands, so no split-off energy is given.", "Spins at the valence edge: the band's two branches lie within 1 meV of each other. Near Γ they have no splitting that is linear in k, or one with a coefficient under 0.05 eV Å. The fit gives about 0.025, which is too small to be resolved here.", "Spins at the conduction edge: the band's two branches lie within 1 meV of each other. Near Γ they have no splitting that is linear in k, or one with a coefficient under 0.05 eV Å. The fit gives about 0.042, which is too small to be resolved here."]}, "run_times": {"this_property": ["r²SCAN+SOC single point with band energies (12 atoms, 64 k-points, with a search for the band edges over many further k-points): 41 s on 16 vCPUs (AMD EPYC)."]}}